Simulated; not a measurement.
{"fragment": "Si", "formula": "Si", "face": "C49-TiSi₂(021)", "about": "Part of a network of reactions for the thermal atomic layer deposition of TiSi2 on itself. The slab was cut from the crystal at rev-vdW-DF2's lattice (a = 3.537, b = 13.585, c = 3.572 Å), and is 8.6 Å thick, with its lowest 56% of atoms held and Si outermost. In rev-vdW-DF2 it had the lowest surface energy, by only 0.1%, of 34 endings of 9 low-index faces that aren't polar, each in its smallest cell, at chemical potentials midway between those of the film's equilibria with its two neighbouring solids. In rev-vdW-DF2's tests of this slab with Cl, CO and an adatom, a finer k-mesh than the energies' moved an energy of adsorption by up to 0.010 eV (0.7%), a wider cell (where the site was the same) by 0.01 eV (0.8%), and more held layers by 0.04 eV (3.3%), where the percentages are of those energies' mean size. By rev-vdW-DF2's static energies this ending would take up more Si even at the film's Si-poor limit, so a lone fragment here binds to a face that would probably be partly covered. The solid TiSi2 of a cycle's reactions is the usual form, against which this one's static energy is -0.015 eV an atom in rev-vdW-DF2. The film is taken to be this form of the crystal, though it may grow in another, or be amorphous.", "method": "Plane-wave PAW DFT. rev-vdW-DF2 made the structures and vibrations, from starts that learned potentials proposed, and r²SCAN+rVV10, optB88-vdW and RPBE are single points on those structures. optB88-vdW is close kin to rev-vdW-DF2, so their agreement shows little, and RPBE has no dispersion, so it binds large fragments too weakly. A star marks what is adsorbed. Each fragment is alone in its cell on a clean face, where a film that grows is crowded and rough. Energies are electronic, with no zero-point energy unless they say so. The slab is Ti30Si60, with its lowest 50 atoms held, in a cell of 1.36 nm² by 22.5 Å, with a dipole correction. Its k-mesh is 2×2 shifted for structures and 3×3 for energies, which are extrapolated from a Gaussian smearing of 0.2 eV. Each energy had a search for lower electronic states. rev-vdW-DF2's also tested for a magnet, and the other methods have spin only where it found one. Free molecules and solids were relaxed in rev-vdW-DF2 too, in cells and meshes of their own, and each method has one cutoff for them and the slab. Atoms count as bonded within 1.22 times the sum of their covalent radii plus 0.1 Å, and hollows of different stacking aren't told apart. Wavenumbers are with the slab held still, so by the reduced mass the stretch of a bond to one of its atoms is too low, by up to about half where that atom is much the lighter.", "search": "The learned potential PET-MAD relaxed 32 starts, which were made by docking it at random sites. Another learned potential relaxed 48 more starts. DFT relaxed 4 of the proposed structures.", "known_errors": ["Against 9 binding energies of H, O and small molecules on Ru, Rh and Ir, derived from measurements, the mean absolute error was 0.33 eV (29% of the mean size) in rev-vdW-DF2, 0.49 (43%) in r²SCAN+rVV10, 0.33 (29%) in optB88-vdW and 0.29 (25%) in RPBE. In rev-vdW-DF2, all of them were too strong. RPBE's error is mostly that of NH₃ and two alkanes, which it binds too weakly or not at all. In rev-vdW-DF2, 7 differences between them of over 0.2 eV (0.61 on average) were 25% off, and 100% had the right sign. So rev-vdW-DF2 missed our pass mark (0.2 eV and 25%, with differences under 50% off and 85% right in sign). Trends between faces are barely tested. No measured case had a halogen, a precursor or a large ligand, or was on Mo or a compound.", "No measured case had B, Si, P, a bare cluster or a C–C scission, and the error in an energy of formation grows with each atom.", "A random 75 early fragments were searched again, about three times as hard and from another seed. In rev-vdW-DF2 that found a state over 0.1 eV lower (3% of a mean formation energy) in 6 of them, by at most 0.8 eV. The larger ones among them had had about 50 to 65 starts on PET-MAD, where later ones have 112."], "formation_energy_eV": {"reaction": "SiH4(g) → Si* + 2 H2(g)", "rev-vdW-DF2": -0.23, "r²SCAN+rVV10": -0.2, "optB88-vdW": -0.13, "RPBE": 0.0, "range": "0.23 eV, 164% of their mean size (0.10 eV without RPBE)", "signs": "too near zero to tell"}, "in_rev-vdW-DF2": {"bonded": "Si to 2 Si and 2 Ti", "bonds_to_the_slab_Å": {"Si1–Si(s)": [2.26, 2.31], "Si1–Ti(s)": [3.02, 3.05]}, "bader_charge_e": 0.03, "work_function_eV": {"clean": 4.95, "with_it": 4.96}, "d_band_centre_of_the_bonded_atoms_when_clean_eV": 1.01, "largest_move_of_a_slab_atom_Å": 0.13, "wavenumbers_cm-1": "38 244 340", "poses_and_their_eV_above_it_on_the_structures_mesh": [["Si to 2 Si and 2 Ti", 0.0], ["Si to 4 Si and 2 Ti", 0.23], ["Si to 2 Si and 2 Ti", 0.33]], "structure_Å": "Si1 0.00 0.00 1.19; Ti(s) 1.09 -1.40 -1.25; Ti(s) -1.58 0.92 -1.25; Si(s) 1.05 1.26 -0.36; Si(s) -1.35 -1.51 0.08"}, "run_times": ["a search for a fragment's poses with the learned potential PET-MAD (91 atoms): 58 s on 16 vCPUs (AMD EPYC).", "relaxations with a learned potential, and not DFT (91 atoms): 3 s on one shared H100.", "rev-vdW-DF2 relaxation of a slab, 5 runs (90 to 91 atoms): 52 to 73 s each on 16 vCPUs (AMD EPYC, Intel Xeon).", "rev-vdW-DF2 single point on a slab, with a search for lower electronic states, 3 runs (90 to 91 atoms): 19 to 350 s each on 16 vCPUs (AMD EPYC, Intel Xeon).", "r²SCAN+rVV10 single point on a slab, with a search for lower electronic states, 2 runs (90 to 91 atoms): 239 to 791 s each on 16 vCPUs (Intel Xeon).", "optB88-vdW single point on a slab, with a search for lower electronic states, 2 runs (90 to 91 atoms): 46 to 56 s each on 16 vCPUs (AMD EPYC, Intel Xeon).", "RPBE single point on a slab, with a search for lower electronic states, 2 runs (90 to 91 atoms): 58 to 59 s each on 16 vCPUs (Intel Xeon).", "rev-vdW-DF2 force constants of an adsorbate by finite differences in the DFT code (91 atoms): 81 s on 16 vCPUs (AMD EPYC)."]}